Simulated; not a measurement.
{"formula": "HoTiGe", "space_group": "P4/nmm", "property": "pair of antisites", "of": {"defect": "Ho and Ti on each other's sites", "charge": 0}, "method": {"name": "r²SCAN supercell, relaxed in a fixed cell", "program": "our DFT code", "known_error": "It wasn't checked against measurement; in our tests larger cells changed it by up to 0.52 eV, and may change it by more where the two atoms aren't neighbours or leave their sites."}, "notes": ["Two nearby atoms of unlike elements, from among Ge, Ho and Ti, were exchanged in a ferromagnetic supercell of 48 atoms that repeats every 11.1 Å, and all atoms were relaxed in the fixed cell.", "The remaining notes are on the crystal's structure and ground state.", "Ho is calculated as trivalent, with its 4f electrons held in the core, so their moment and levels are left out. Its PAW file is pslibrary's, regenerated with an added f projector that was set by agreement with VASP.", "r²SCAN can give a metal moments that are too large, or that the real one lacks, and can choose the wrong order."], "caution": "The crystal's structure or ground state is in some doubt; see the notes after the results.", "structure": {"origin_choice": 2, "cell": {"a": 4.024, "c": 7.67}, "sites": [["Ho", "2c", 0.25, 0.25, 0.3476], ["Ti", "2a", 0.75, 0.25, 0], ["Ge", "2c", 0.25, 0.25, 0.7555]], "relaxed_in": "r²SCAN", "starting_structure": "a measured one from the Crystallography Open Database"}, "values": {"energy_to_exchange_two_nearby_atoms_eV": 1.64}, "ground_state": {"method": "r²SCAN", "program": "our DFT code", "energy_above_hull_meV_per_atom": 0, "magnetic_order_without_4f_moments": "ferromagnetic"}, "notes_on_the_results": {"notes": ["The cheapest pair is Ho–Ti (3.34 Å), whose exchange takes 1.64 eV.", "The mean distance to the atoms that were nearest to each site goes from 2.99 to 2.96 Å with Ti on Ho's site (5 Ge, which end at 2.83 to 3.26 Å) and from 2.80 to 2.90 Å with Ho on Ti's site (4 Ti and 4 Ge).", "The exchanged atoms' moments: Ti −1.2 μB, against +0.7 on its own site. Each is counted in a sphere whose size follows the atom's shortest bond, so part of a change can come from that. It changes the crystal's net moment by −0.64 μB.", "A learned potential (PET-OMat) gave DFT its first guess, and found no other low minimum by pushing the atoms around this pair, leaving aside any in which it goes back. Further pairs were relaxed only with that potential, which puts Ge–Ti (2.75 Å), Ge–Ho (2.95 Å) and Ge–Ho (3.13 Å) higher, though it can misrank them.", "The remaining notes are on the crystal's structure and ground state.", "Learned potentials relaxed some other structures of this formula and put them higher, and DFT didn't calculate them, so one may still be lower.", "A non-collinear magnetic order, of which none was calculated, is likely to be lower."]}, "run_times": {"this_property": ["The learned potential PET-OMat, relaxations of a supercell with an antisite pair (48 atoms, 4 defect positions): 27 s on 16 vCPUs (AMD EPYC).", "Our DFT code, r²SCAN relaxation in a fixed cell, 2 runs (48 atoms, 16 k-points, spin-polarised, 4 steps): 1.8 to 2.1 min each on 16 vCPUs (AMD EPYC).", "Our DFT code, r²SCAN single point, 2 runs (48 atoms, spin-polarised): 1.7 min (16 k-points) and 9.2 min (144 k-points) on 16 vCPUs (AMD EPYC).", "Our DFT code, r²SCAN single point, 2 runs (6 atoms, spin-polarised): 17 s (128 k-points) and 52 s (1,152 k-points) on 4 vCPUs (AMD EPYC).", "Together these used 4.1 vCPU-hours.", "Its runs, timed or not, include those on the perfect crystal."]}}